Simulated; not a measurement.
{"formula": "Ca3SeF3", "space_group": "R-3", "property": "relaxed structure and formation energy", "method": {"name": "r²SCAN", "program": "dft", "known_error": "On oxides and halides in our tests, it missed measured formation enthalpies by 0.07 eV per atom and volumes by 1% on average. Its competing phases and elements may have used any of our builds. Put on one zero, their energies agreed within 0.13 meV per atom in nine of ten, but about one magnetic run in fifty ended in another state."}, "notes": ["A learned potential took the relaxation's first steps, and DFT finished it. No distortion of lower symmetry was looked for, except any that an order of spins or orbitals brings, so the crystal may be unstable against one.", "The hull is built from a list of measured and predicted phases of these elements, in the same method. Most of those were relaxed by a learned potential and then loosely by DFT, which in a few left the potential's cell as it was.", "The formation energy is relative to fcc Ca, trigonal Se and F₂ molecules.", "Our list of phases has no other structure of this formula, so none was compared.", "The gap in r²SCAN is typically 20 to 30% too narrow, by our tests."], "values": {"formation_energy_eV_per_atom": -3.301, "energy_above_hull_meV_per_atom": 92, "cohesive_energy_eV_per_atom": 4.93, "band_gap_eV": 1.15, "gap_is_direct": false, "least_direct_gap_eV": 1.42, "density_g_per_cm3": 3.17, "volume_Å3_per_atom": 19.15, "magnetic_order": "none", "dimensions_of_bonding": 3, "is_polar": false, "nearest_neighbours_Å": {"Ca–F": 2.33, "Ca–Se": 2.9}, "neighbours": {"Ca": "4 F (1 at 2.33, 2 at 2.38 and 1 at 2.47 Å) and 2 Se at 2.90 Å", "Se": "6 Ca at 2.90 Å", "F": "4 Ca (1 at 2.33, 2 at 2.38 and 1 at 2.47 Å)"}, "shortest_distances_of_other_pairs_Å": {"Ca–Ca": 3.83}, "lowest_mixture_of_other_formulas": [{"formula": "CaF2", "space_group": "Fm-3m", "share_of_atoms": 0.643, "formation_energy_eV_per_atom": -4.245, "structure_is_from": "the Materials Project"}, {"formula": "CaSe", "space_group": "Fm-3m", "share_of_atoms": 0.286, "formation_energy_eV_per_atom": -2.324, "structure_is_from": "the Materials Project"}, {"formula": "Ca", "share_of_atoms": 0.071}], "energy_above_that_mixture_meV_per_atom": 92}, "structure": {"cell": {"a": 6.837, "c": 19.865}, "sites": [["Ca", "18f", 0.0004, 0.3245, 0.0883], ["Se", "6c", 0, 0, 0.3333], ["F", "18f", -0.0004, 0.6669, 0.1278]], "relaxed_in": "r²SCAN", "before_relaxation": {"source": "a calculated one from the Alexandria database", "space_group": "R-3", "cell": {"a": 6.906, "c": 20.025}, "sites": [["Ca", "18f", 0.0001, 0.3242, 0.0877], ["Se", "6c", 0, 0, 0.3333], ["F", "18f", 0.0006, 0.6701, 0.1273]]}}, "notes_on_the_results": {"notes": ["Through its 2 Se and 4 F, Ca shares edges with 8 Ca, and corners with 6 Ca (Ca–F/Se–Ca 91 to 178°).", "No moments survive from a start with parallel spins.", "The band gap is indirect, from the zone-boundary point k = (0, 0.5, 1) to the zone-boundary point k = (0, 0, 1.5). The least direct gap lies at a point near k = (0.28, −0.17, 1.44). Here k is in the reciprocal axes of the conventional cell."]}, "run_times": {"relaxation_and_ground_state": ["The learned potential PET-MAD, first guess at the structure, which DFT may not use (14 atoms): 11 s on 4 vCPUs (AMD EPYC).", "r²SCAN single point, 2 runs (14 atoms): 14 s (50 k-points, spin-polarised) and 17 s (196 k-points) on 4 vCPUs (AMD EPYC).", "r²SCAN relaxation (14 atoms, 50 k-points, 5 steps): 7 s on 16 vCPUs (AMD EPYC).", "r²SCAN single point with band energies, 2 runs (14 atoms, 50 k-points): 15 s (bands at 25 k-points) and 17 s (bands at 41 k-points) on 4 vCPUs (AMD EPYC).", "Together these used 6.8 vCPU-minutes."]}}